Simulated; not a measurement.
{"formula": "NbMnB4", "space_group": "Pbam", "property": "Bader charges", "method": {"name": "r²SCAN, with Bader's analysis of the density", "program": "our DFT code", "known_error": "In our tests on over 100 crystals, our DFT code's and VASP's mean charges of an element differed by 0.01 e in the median, and by about 0.3 e at most, in perchlorates, where our DFT code's match a calculation with all the electrons."}, "notes": ["Sites are numbered by element in the order of the structure's list, and are given only where an element's atoms differ by 0.05 e or more.", "A Bader charge is not an oxidation state: in a salt it's usually smaller, and in an alloy it also counts how the atoms share the space.", "Our own script averages the atoms' charges, and gives any maximum of the density on a bond between two like atoms of a non-metal or metalloid to those atoms.", "Electrons between the atoms, as in an electride, count as an atom's unless the density has a maximum there.", "The remaining notes are on the crystal's structure and ground state.", "r²SCAN can give a metal moments that are too large, or that the real one lacks, and can choose the wrong order."], "caution": "The crystal's structure or ground state is in some doubt; see the notes after the results.", "structure": {"cell": {"a": 5.728, "b": 11.202, "c": 3.175}, "sites": [["Nb", "4g", 0.1356, 0.1534, 0], ["Mn", "4g", 0.1346, 0.4107, 0], ["B", "4h", 0.0224, 0.694, 0.5], ["B", "4h", 0.118, 0.5483, 0.5], ["B", "4h", 0.1298, 0.9669, 0.5], ["B", "4h", 0.205, 0.8115, 0.5]], "relaxed_in": "r²SCAN", "starting_structure": "a calculated one from the Alexandria database"}, "values": {"mean_charges_e": {"Nb": 1.6, "Mn": 0.68, "B": -0.57}, "charges_of_unlike_sites_e": {"B1": -0.53, "B2": -0.67, "B3": -0.46, "B4": -0.61}, "mean_basin_volumes_Å3": {"Nb": 11.6, "Mn": 8.5, "B": 7.7}}, "ground_state": {"method": "r²SCAN", "program": "our DFT code", "energy_above_hull_meV_per_atom": 126, "magnetic_order": "antiferromagnetic"}, "notes_on_the_results": {"notes": ["The remaining notes are on the crystal's structure and ground state.", "Against the structure on which the magnetic orders were first compared, the lowest one's relaxation strains the crystal by up to 1.4%."]}, "run_times": {"this_property": ["Our DFT code, r²SCAN single point with Bader charges (48 atoms, 320 k-points, spin-polarised): 4.0 min on 16 vCPUs (Intel Xeon)."]}}